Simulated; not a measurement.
{"formula": "Mg2B2O5", "space_group": "P-1", "property": "relaxed structure and formation energy", "method": {"name": "r²SCAN", "program": "dft", "known_error": "On oxides and halides in our tests, it missed measured formation enthalpies by 0.07 eV per atom and volumes by 1% on average. Its competing phases and elements may have used any of our builds. Put on one zero, their energies agreed within 0.13 meV per atom in nine of ten, but about one magnetic run in fifty ended in another state."}, "notes": ["A learned potential took the relaxation's first steps, and DFT finished it. No distortion of lower symmetry was looked for, except any that an order of spins or orbitals brings, so the crystal may be unstable against one.", "The hull is built from a list of measured and predicted phases of these elements, in the same method. Most of those were relaxed by a learned potential and then loosely by DFT, which in a few left the potential's cell as it was.", "A label such as Mg1 counts that element's sites, in the structure's order.", "The formation energy is relative to hcp Mg, α-rhombohedral B and O₂ molecules.", "The gap in r²SCAN is typically 20 to 30% too narrow, by our tests."], "structure": {"cell": {"a": 3.111, "b": 6.162, "c": 9.202, "alpha": 104.43, "beta": 90.26, "gamma": 92.08}, "sites": [["Mg", "2i", 0.2313, 0.2098, 0.3543], ["Mg", "2i", 0.2657, 0.6271, 0.8973], ["B", "2i", 0.1644, 0.1205, 0.8308], ["B", "2i", 0.1995, 0.6817, 0.3569], ["O", "2i", 0.0632, 0.8618, 0.3001], ["O", "2i", 0.2357, 0.3042, 0.9466], ["O", "2i", 0.2416, 0.4775, 0.2583], ["O", "2i", 0.2708, 0.7249, 0.5053], ["O", "2i", 0.2771, 0.9069, 0.8197]], "relaxed_in": "r²SCAN", "before_relaxation": {"source": "a measured one from the Crystallography Open Database", "space_group": "P-1", "cell": {"a": 3.121, "b": 6.149, "c": 9.221, "alpha": 104.3, "beta": 90.29, "gamma": 92.23}, "sites": [["Mg", "2i", 0.2313, 0.2104, 0.3557], ["Mg", "2i", 0.2663, 0.6279, 0.8974], ["B", "2i", 0.1655, 0.1204, 0.831], ["B", "2i", 0.1993, 0.6818, 0.3567], ["O", "2i", 0.0619, 0.8618, 0.3002], ["O", "2i", 0.2347, 0.3044, 0.9469], ["O", "2i", 0.2424, 0.4772, 0.2584], ["O", "2i", 0.2703, 0.7247, 0.505], ["O", "2i", 0.2782, 0.9068, 0.8194]]}}, "values": {"formation_energy_eV_per_atom": -2.85, "energy_above_hull_meV_per_atom": 0, "cohesive_energy_eV_per_atom": 6.18, "band_gap_eV": 6.04, "gap_is_direct": false, "least_direct_gap_eV": 6.13, "density_g_per_cm3": 2.92, "volume_Å3_per_atom": 9.48, "magnetic_order": "none", "dimensions_of_bonding": 3, "is_polar": false, "nearest_neighbours_Å": {"B–O": 1.34, "Mg–O": 1.98}, "neighbours": {"Mg1 and Mg2": "6 O at 1.98 to 2.22 Å [MgO₆ octahedron, uneven bonds, angles 64 to 110°]", "B1 and B2": "3 O at 1.34 to 1.42 Å", "O1": "2 B at 1.42 Å (135° apart) and 1 Mg at 2.12 Å", "O2, O3 and O5": "1 B at 1.35 to 1.37 Å and 3 Mg at 2.02 to 2.22 Å", "O4": "1 B at 1.34 Å and 2 Mg at 1.98 and 2.02 Å"}, "shortest_distances_of_other_pairs_Å": {"Mg–Mg": 3.11}, "lowest_mixture_of_other_formulas": [{"formula": "Mg3(BO3)2", "space_group": "Pnnm", "share_of_atoms": 0.733, "formation_energy_eV_per_atom": -2.884, "structure_is_from": "the Materials Project"}, {"formula": "MgB4O7", "space_group": "Pbca", "share_of_atoms": 0.267, "formation_energy_eV_per_atom": -2.694, "structure_is_from": "the Materials Project"}], "energy_above_that_mixture_meV_per_atom": -17}, "measured": ["Measured at 296 K: a = 3.121 Å, b = 6.149 Å, c = 9.221 Å, α = 104.30°, β = 90.29° and γ = 92.23° (Guo et al., Acta Crystallographica C, 1995; COD 2003243). The relaxed volume is 0.4% smaller. In the measured cell, the relaxed fractional coordinates put every atom within 0.02 Å of its measured place.", "Measured: density 2.92 g/cm³ (triclinic).", "Measured: volume 9.52 Å³/atom (296 K, diffraction)."], "notes_on_the_results": {"notes": ["Through its 6 O, Mg1 shares edges with 4 Mg and 1 B, and corners with 5 B. Through its 6 O, Mg2 shares edges with 6 Mg, and corners with 6 B. Through its 3 O, B1 shares an edge with 1 Mg, and corners with 5 Mg and 1 B (B–O–B 135°). Through its 3 O, B2 shares corners with 6 Mg and 1 B (B–O–B 135°).", "Another structure of this formula, a measured one (COD 2004240) in space group P2_1/c, is level with the crystal, and has nearly the same volume.", "The relaxed crystal is itself among the listed phases, one from the Materials Project, and the Materials Project or the COD lists a sample in its space group.", "No moments survive from a start with parallel spins.", "The band gap is indirect, from a point near k = (0.31, −0.15, 0.18) to Γ. The least direct gap lies at Γ. Here k is in the reciprocal axes of the conventional cell."]}, "run_times": {"relaxation_and_ground_state": ["r²SCAN single point, 2 runs (18 atoms): 18 s (60 k-points, spin-polarised) and 26 s (240 k-points) on 4 vCPUs.", "r²SCAN relaxation (18 atoms, 60 k-points, 5 steps): 14 s on 4 vCPUs (Intel Xeon Platinum 8375C).", "r²SCAN single point with band energies, 2 runs (18 atoms, 60 k-points): 12 s (bands at 22 k-points) and 24 s (bands at 201 k-points) on 4 vCPUs (Intel Xeon).", "Together these used 6.3 vCPU-minutes."]}}